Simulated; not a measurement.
{"series": "Metals at charge 0 in porous organosilicate glass (SiCOH) with two methyl groups to three Si", "what_changes": "the metal", "about": "These values are gathered from the members' own records, and the series may have further members that aren't given here. A pair of members is compared in the methods that have both. The methods disagree on it if two put it in opposite orders, each by more than any stated margin, and it's otherwise too close to tell if one is within that margin. Signs are counted likewise. A percentage is null where the mean size is within the margin. Agreement between methods doesn't show that they're right.", "quantities": [{"quantity": "the barrier to moving 10 Å from the lowest site, in eV", "methods_and_checks": ["Plane-wave PAW DFT, at Γ, as means over one to four periodic amorphous cells. The cells were quenched by a learned potential, or built by bond switching with an assumed chemistry and annealed by one, and then relaxed by DFT. r²SCAN found the structures. The other methods are single points at its lowest sites and its one or two highest tops, and may themselves prefer others. DD-PBE0 is PBE0 with 1/ε∞ of exact exchange. The guest is one added atom, and a charge is the whole cell's. The barriers missed their check, as singly charged ions' barriers in SiO₂ and As₂Se₃ were about a quarter too low, and most other films and charges are unchecked. Cells scatter by about 20%, and barriers over 2.8 eV are usually too high, as lower chains are missed."], "members": [{"member": "Li", "note": "r²SCAN's cells give 0.51, 0.42 and 0.38.", "r²SCAN": 0.44, "r²SCAN+rVV10": 0.43, "PBEsol": 0.4, "HSE06": 0.49, "DD-PBE0": 0.52}, {"member": "Be", "note": "Some have doubts on their state or path.", "r²SCAN": 2.88, "r²SCAN+rVV10": 2.85, "PBEsol": 2.61, "HSE06": 2.91, "DD-PBE0": 3.03}, {"member": "Na", "note": "r²SCAN's cells give 0.22, 0.28 and 0.22.", "r²SCAN": 0.24, "HSE06": 0.21, "DD-PBE0": 0.21}, {"member": "Al", "note": "Some have doubts on their state or path.", "r²SCAN": 2.49, "r²SCAN+rVV10": 2.45, "DD-PBE0": 2.64}, {"member": "K", "note": "r²SCAN's cells give 0.30, 0.35 and 0.33. Some have doubts on their state or path.", "PBEsol": 0.29, "HSE06": 0.32}, {"member": "Ti", "note": "Some have doubts on their state or path.", "r²SCAN": 2.87, "r²SCAN+rVV10": 2.83, "PBEsol": 2.79, "HSE06": 2.95, "DD-PBE0": 3.17}, {"member": "Mn", "r²SCAN": 1.88, "r²SCAN+rVV10": 1.85, "PBEsol": 1.56, "HSE06": 2.09, "DD-PBE0": 2.44}, {"member": "Co", "note": "Some have doubts on their state or path.", "DD-PBE0": 2.72}, {"member": "Ni", "note": "Some have doubts on their state or path.", "r²SCAN": 1.53, "r²SCAN+rVV10": 1.5, "PBEsol": 1.4, "HSE06": 1.57, "DD-PBE0": 1.73}, {"member": "Cu", "note": "r²SCAN's cells give 0.23, 0.26 and 0.20.", "DD-PBE0": 0.05}, {"member": "Zn", "note": "r²SCAN's cells give 0.12, 0.08 and 0.02.", "PBEsol": 0.04, "HSE06": 0.04, "DD-PBE0": 0.04}, {"member": "Ge", "r²SCAN": 2.85, "r²SCAN+rVV10": 2.83, "PBEsol": 2.61, "HSE06": 2.86, "DD-PBE0": 3.21}, {"member": "Mo", "note": "Some have doubts on their state or path.", "r²SCAN": 2.53, "r²SCAN+rVV10": 2.57, "HSE06": 2.52, "DD-PBE0": 2.54}, {"member": "Ru", "note": "Some have doubts on their state or path.", "r²SCAN": 2.26, "DD-PBE0": 2.1}, {"member": "Pd", "note": "r²SCAN's cells give 0.84, 0.93 and 0.74.", "PBEsol": 0.94, "HSE06": 0.67, "DD-PBE0": 0.41}, {"member": "Ag", "note": "r²SCAN's cells give 0.16, 0.12 and 0.09.", "r²SCAN+rVV10": 0.18, "HSE06": 0.04, "DD-PBE0": 0.04}, {"member": "Cd", "note": "r²SCAN's cells give 0.15, 0.10 and 0.03.", "r²SCAN+rVV10": 0.13, "PBEsol": 0.05, "HSE06": 0.04, "DD-PBE0": 0.04}, {"member": "Sn", "r²SCAN": 2.11, "r²SCAN+rVV10": 2.11, "PBEsol": 1.91, "HSE06": 2.09, "DD-PBE0": 2.31}, {"member": "Sb", "note": "Some have doubts on their state or path.", "r²SCAN": 2.28, "r²SCAN+rVV10": 2.28, "PBEsol": 2.3, "HSE06": 2.32, "DD-PBE0": 2.33}, {"member": "Hf", "note": "Some have doubts on their state or path.", "r²SCAN+rVV10": 7.18, "PBEsol": 6.86, "HSE06": 7.39, "DD-PBE0": 7.9}, {"member": "Ta", "note": "Some have doubts on their state or path.", "r²SCAN+rVV10": 5.24, "PBEsol": 5.05, "HSE06": 5.33, "DD-PBE0": 5.7}, {"member": "W", "note": "Some have doubts on their state or path.", "r²SCAN+rVV10": 4.83, "HSE06": 4.98, "DD-PBE0": 5.03}, {"member": "Os", "note": "Some have doubts on their state or path.", "r²SCAN": 4.52, "r²SCAN+rVV10": 4.41, "PBEsol": 4.36, "HSE06": 4.66, "DD-PBE0": 4.82}, {"member": "Ir", "note": "Some have doubts on their state or path.", "r²SCAN": 2.04, "r²SCAN+rVV10": 2.04, "PBEsol": 1.9, "HSE06": 2.01, "DD-PBE0": 2.13}, {"member": "Pt", "note": "Some have doubts on their state or path.", "r²SCAN": 2.46, "PBEsol": 2.13, "DD-PBE0": 2.38}, {"member": "Bi", "note": "r²SCAN's cells give 0.27, 0.14 and 0.07.", "PBEsol": 0.11}]}]}